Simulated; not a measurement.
{"formula": "CaMn2Sb2", "space_group": "P-3m1", "property": "Raman spectrum", "method": {"name": "harmonic modes at Γ, from force constants by displacements in r²SCAN+rVV10", "program": "The DFT code, with our own scripts for the modes and their symmetries", "known_error": "In our tests on 11 magnets with a gap, ten of them with a U, half of 62 measured Raman lines were met within 1.2%, and nine in ten within 3.8%."}, "notes": ["Only a few kinds of bond are examined in naming a mode's motion, so it may also stretch others.", "Scattering by magnons is left out.", "The values leave out spin–orbit coupling.", "The remaining notes are on the crystal's structure and ground state.", "A non-collinear magnetic order, of which none was calculated, may be lower.", "Without a U, the gap in r²SCAN+rVV10 of a compound with moments on an open d shell can be several times too narrow.", "With spin–orbit coupling a gap in r²SCAN+rVV10 is usually too narrow, so it needn't be nearer the real one than the gap without.", "r²SCAN+rVV10 can choose the wrong magnetic order, or give one to a crystal that really has none."], "structure": {"cell": {"a": 4.499, "c": 7.406}, "sites": [["Ca", "1a", 0, 0, 0], ["Mn", "2d", "1/3", "2/3", 0.3807], ["Sb", "2d", "1/3", "2/3", 0.7467]], "relaxed_in": "r²SCAN+rVV10", "starting_structure": "a calculated one from the Materials Project"}, "values": {"lines_allowed_by_symmetry": 4, "strongest_line_cm-1": null, "strongest_line_percent_of_area": null, "strongest_line_efficiency_1e-9_per_cm_per_sr": null, "total_efficiency_1e-9_per_cm_per_sr": null, "lines": [{"frequency_cm-1": 71, "symmetry": "Eg", "kinetic_energy_and_motion": "Sb 68%, Mn 32%"}, {"frequency_cm-1": 125, "symmetry": "A1g", "kinetic_energy_and_motion": "Sb 78%, Mn 22%"}, {"frequency_cm-1": 179, "symmetry": "Eg", "kinetic_energy_and_motion": "Mn 68%, Sb 32%; stretches Mn–Sb"}, {"frequency_cm-1": 180, "symmetry": "A1g", "kinetic_energy_and_motion": "Mn 78%, Sb 22%; stretches Mn–Sb"}], "optical_modes_by_where_symmetry_allows_them": {"Raman": "2A1g + 2Eg", "infrared": "2A2u + 2Eu"}}, "ground_state": {"method": "r²SCAN+rVV10", "program": "dft", "energy_above_hull_meV_per_atom": 0, "magnetic_order": "antiferromagnetic"}, "notes_on_the_results": {"notes": ["The lines' areas aren't calculated. The DFT code gives a magnet's only in a GGA, and in PBEsol without a U this one has no gap, or almost none.", "A separate calculation of its harmonic spectrum, by frozen waves, found no imaginary mode at its own wavevectors."]}, "run_times": {"this_property": ["r²SCAN+rVV10 finite-difference Γ-point phonons with their ground state (5 atoms, 240 k-points, spin-polarised): 65 s on 16 vCPUs (AMD EPYC).", "PBEsol single point (5 atoms, 75 k-points, spin-polarised): 16 s on 4 vCPUs (Intel Xeon).", "Together these used 18 vCPU-minutes."]}}